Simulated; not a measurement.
{"formula": "KSnVTe4", "space_group": "Pm", "property": "orbital make-up of the electronic states", "method": {"name": "r²SCAN+rVV10, with Löwdin's projections of the states", "program": "our DFT code", "known_error": "In our tests on 61 crystals, our DFT code and VASP agreed within 0.05 eV on a centre and 1 point on a share nine times in ten, but another choice of orbitals often changes a share by 10 to 60% of itself, and typically moves a centre by 0.1 eV, or by 0.3 for an early metal's d and 0.7 for a metal's p."}, "notes": ["Our DFT code projects the states on free atoms' orbitals, made orthogonal by Löwdin's method, and our own script averages over energy, so counts and shares are approximate.", "A shell's centre is the mean energy of the middle 80% of its filled states, over all its element's atoms, and its marks are the means around their 10% and 90% points. Its count includes its share of the bonds, so a formally empty shell has one too.", "Energies are from the valence-band top, and states are counted down to −17 eV. A shell may have gaps between its marks, so its centre is a mean and needn't be a level. Weight in a distant band can pull a mark far out, and the centre too.", "The shares of the highest filled and the lowest empty state are means over any states that are degenerate with them. Those within 0.3 eV can differ, since a flatter band nearby can outweigh that state.", "The rest of the states lies in shells that aren't named, such as most elements' outer s, or in no orbital, as between the atoms. Most metals' empty p shells aren't projected on, so their neighbours' counts and shares take in part of that weight.", "These states are calculated without spin–orbit coupling, which would split Sn 5p and Te 5p.", "The remaining notes are on the crystal's structure and ground state.", "A non-collinear magnetic order, of which none was calculated, may be lower.", "r²SCAN+rVV10 can choose the wrong magnetic order, or give one to a crystal that really has none."], "caution": "The crystal's structure or ground state is in some doubt; see the notes after the results.", "values": {"filled_shells": {"K 3p": {"electrons_per_atom": 6.0, "centre_eV": -14.52, "lower_mark_eV": -14.6, "upper_mark_eV": -14.5}, "Sn 5s": {"electrons_per_atom": 1.5, "centre_eV": -7.35, "lower_mark_eV": -11.9, "upper_mark_eV": -3.2}, "Sn 5p": {"electrons_per_atom": 2.2, "centre_eV": null, "lower_mark_eV": null, "upper_mark_eV": -1.4}, "V 3d": {"electrons_per_atom": 3.8, "centre_eV": -1.4, "lower_mark_eV": -3.4, "upper_mark_eV": -0.3}, "Te 5s": {"electrons_per_atom": 1.8, "centre_eV": -10.86, "lower_mark_eV": -11.8, "upper_mark_eV": -7.9}, "Te 5p": {"electrons_per_atom": 4.5, "centre_eV": -2.27, "lower_mark_eV": -4.4, "upper_mark_eV": -0.7}}, "shares_within_0.3_eV_of_the_valence_band_top_percent": {"Te 5p": 51, "V 3d": 42, "Sn 5p": 3, "Sn 5s": 1, "the rest": 3}, "shares_within_0.3_eV_of_the_conduction_band_bottom_percent": {"V 3d": 56, "Te 5p": 39, "Sn 5p": 1, "Sn 5s": 1, "the rest": 2}, "shares_of_the_highest_filled_state_percent": {"V 3d": 86, "Te 5p": 10, "the rest": 3}, "shares_of_the_lowest_empty_state_percent": {"V 3d": 51, "Te 5p": 40, "Sn 5s": 2, "Te 5s": 1, "Sn 5p": 1, "the rest": 5}}, "structure": {"cell": {"a": 7.236, "b": 3.946, "c": 8.849, "beta": 107.95}, "sites": [["K", "1a", 0, 0, 0], ["Sn", "1b", 0.3326, 0.5, 0.4913], ["V", "1a", 0.8366, 0, 0.4915], ["Te", "1a", 0.2161, 0, 0.6908], ["Te", "1a", 0.4568, 0, 0.2943], ["Te", "1b", 0.7452, 0.5, 0.6789], ["Te", "1b", 0.9212, 0.5, 0.301]], "relaxed_in": "r²SCAN+rVV10", "starting_structure": "a calculated one, made by putting other elements into a structure from the Materials Project or the Crystallography Open Database and relaxing it with the learned potential PET-OMat"}, "ground_state": {"method": "r²SCAN+rVV10", "program": "our DFT code", "energy_above_hull_meV_per_atom": 80, "magnetic_order": "antiferromagnetic"}, "notes_on_the_results": {"notes": ["Part of Sn 5p lies far down, among the s bands, which pull its lower mark down to −11.1 eV, and can pull its centre too, which comes out at −4.57 eV, so neither is given as a value.", "The highest energy at which K 3p holds most of the states is −14.45 eV, and the next band begins 1.90 eV above that.", "The remaining notes are on the crystal's structure and ground state.", "Calculated moments can open a gap as narrow as this crystal's in one that is really a metal, as r²SCAN's do in TaSe₂, though a real gap may also be wider."]}, "run_times": {"this_property": ["Our DFT code, r²SCAN+rVV10 single point with density of states (14 atoms, 100 k-points, 448-point k-mesh for the density of states, spin-polarised): 3.5 min on 16 vCPUs (Intel Xeon)."]}}